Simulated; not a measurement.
{"formula": "YPd2Cu2Ag", "space_group": "Imm2", "property": "optical response and colour of a metal", "method": {"name": "r²SCAN", "program": "dft", "known_error": "In our tests on 21 metals, its reflectance near 633 nm missed the measured one by 4 percentage points in the median, but by 19 to 28 in copper, TiN and AuAl₂, and in an earlier test by 38 in VN."}, "notes": ["The spectrum is that of independent particles, without local fields or spin–orbit coupling. The free electrons' damping isn't calculated, but taken as 0.1 eV. The transitions between bands are smeared by 0.1 eV, and their lifetimes, which would smooth peaks and dips, are left out.", "A reflectance is a flat surface's at normal incidence, and the colour is that of its mirror reflection in daylight. They and ε are means over polarisations. The film is free-standing and has that mean ε, and the sunlight is AM1.5G. The sphere is far smaller than the wavelength, and a value for a range is a mean over photon energy.", "r²SCAN puts the filled d bands of Cu too high, so any transitions from them begin too low, in a true metal by some tenths of an eV.", "The lowest plasmon is taken as the first energy at which ε₁ rises through zero with an ε₂ under 2, or under 5 if that zero is sharp. The strongest peak of energy loss can lie far higher. Over 8 eV ε₁ often grazes zero, so the plasmon can be many eV wide, and another zero could have counted. Its energy hasn't been tested against measurement."], "structure": {"cell": {"a": 4.988, "b": 5.427, "c": 7.167}, "sites": [["Y", "2a", 0, 0, 0], ["Pd", "4d", 0, 0.2498, 0.3719], ["Cu", "4c", 0.2508, 0, 0.6183], ["Ag", "2b", 0, 0.5, 0.757]], "relaxed_in": "r²SCAN", "starting_structure": "a calculated one, made by putting other elements into a structure from the Materials Project or the Crystallography Open Database and relaxing it with the learned potential PET-OMat"}, "values": {"unscreened_plasma_energy_of_free_electrons_eV": 4.13, "least_unscreened_plasma_energy_over_polarisations_eV": 3.68, "polarisation_of_plasmon_and_onset": "along a", "lowest_plasmon_eV": 9.0, "interband_onset_eV": null, "reflectance_percent": {"450 nm": 59, "550 nm": 59, "633 nm": 60, "650 nm": 60}, "permittivity_at_633_nm": {"ε1": -5.3, "ε2": 22}, "interband_ε2": {"0.5 eV": 23, "0.75 eV": 36, "1 eV": 50, "1.25 eV": 43, "1.5 eV": 31, "2 eV": 21, "3 eV": 9.2, "5 eV": 6.7}, "plasmonic_quality_−ε1/ε2_at_633_nm": 0.24, "colour_CIELAB": {"L*": 81, "a*": 1, "b*": 1, "C*": 1}, "sunlight_absorbed_by_an_opaque_piece_percent": 38, "daylight_through_a_10_nm_film_percent": 23, "width_of_hyperbolic_range_eV": 0.0, "absorption_of_a_small_sphere_in_water_um2_per_um3": {"400 to 700 nm": 19, "700 to 1350 nm": 4.0}, "mean_interband_ε2_from_800_to_2500_nm": 39}, "ground_state": {"method": "r²SCAN", "program": "dft", "energy_above_hull_meV_per_atom": 0, "magnetic_order": "none"}, "notes_on_the_results": {"notes": ["The free electrons' plasma energy is 4.13 eV (4.4 along a, 3.7 along b and 4.3 along c). The plasmon is given for light polarised along a, where the crystal conducts best. That polarisation's ε₁ first rises through zero at 0.58 eV, but with an ε₂ of 39 that is too damped to count as a plasmon. The lowest zero that is sharp, or has little loss, is the plasmon at 9.00 eV.", "Up to 8 eV, the mean ε₂ of the transitions between bands has a local peak of 51 at 1.0 eV. For light polarised along a, the ε₂ of the transitions between bands is already over 1 at 0.3 eV, the lowest energy that is looked at, so no onset is given. A clear window, in which it stays under 1 just above the plasmon, is looked for only where the plasmon lies under 5 eV.", "The absorption of a small sphere of it in water has no strong, clear peak between 0.5 and 5 eV, but rises to 70 μm² per μm³ by 5 eV. The sphere's plasmon needs ε₁ near −3.5 and a small ε₂.", "From 4.10 eV to 4.65 eV, ε₁ is negative for one polarisation and positive for another, and that is the widest of several such stretches. But to count as hyperbolic it has to be larger in size than ε₂ in both, and no such range is 0.05 eV wide. Within that stretch it comes nearest at 4.35 eV, where ε is 0.15 + 7.1i along a, −0.57 + 7.5i along b and 0.56 + 7.8i along c."]}, "run_times": {"this_property": ["r²SCAN single point with independent-particle optics (6 atoms, 576 k-points, 45 empty bands): 29 min on 4 vCPUs (AMD EPYC)."]}}